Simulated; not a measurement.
{"formula": "K2ZrSi3O9", "space_group": "P6_3/m", "property": "point defect", "of": {"defect": "O vacancy", "site": ["O", "6h", 0.4841, 0.3949, 0.25]}, "method": {"name": "DD-RSH-CAM supercell at one k-point, with the atoms held where r²SCAN left them after a search in PBEsol, and corrected for its size", "program": "VASP 6.6.1, with our DFT code for the band gap and the permittivities, and pydefect 0.10.1 for the correction", "known_error": "Seven anion vacancies' levels were 0.2 eV from measured ones on average."}, "notes": ["Only the nearest neighbours are listed, so longer bonds may be left out.", "The remaining notes are on the crystal's structure and ground state.", "The gap in r²SCAN is typically 20 to 30% too narrow, by our tests."], "caution": "Some of these results are doubtful; see the notes after them.", "structure": {"cell": {"a": 6.927, "c": 10.242}, "sites": [["K", "4f", "1/3", "2/3", 0.0547], ["Zr", "2b", 0, 0, 0], ["Si", "6h", 0.3859, 0.1241, 0.25], ["O", "6h", 0.4841, 0.3949, 0.25], ["O", "12i", 0.0161, 0.7611, 0.6167]], "relaxed_in": "r²SCAN", "starting_structure": "a measured one from the Crystallography Open Database"}, "values": {"host_band_gap_eV": 9.13, "stable_charges": [2, 0, -1, -2], "transition_levels": [{"charges": "+2/0", "above_valence_band_eV": 4.89, "below_conduction_band_eV": 4.24}, {"charges": "0/-1", "above_valence_band_eV": 8.73, "below_conduction_band_eV": 0.4}, {"charges": "-1/-2", "above_valence_band_eV": 8.93, "below_conduction_band_eV": 0.19}]}, "ground_state": {"method": "r²SCAN", "program": "our DFT code", "energy_above_hull_meV_per_atom": 0, "magnetic_order": "none"}, "notes_on_the_results": {"notes": ["Charges from +2 to −2 were calculated, in a supercell of 90 atoms whose images lie 10.2 Å apart. There, at one mean-value k-point, away from Γ, VASP relaxed 15 defect structures with PBEsol, and then, with r²SCAN, the best at each charge that the defect held. A relaxation stops, often at its first step in the second functional, once it is predicted to gain under 4 meV more in the first or 8 meV in the second, and that gain is counted. One that runs out of steps may have up to 50 meV left. The size correction (after Kumagai and Oba) uses a static permittivity of 8.8 to 9.4 by axis. Of two sites it is on the one that is lowest at a charge of +2, by 1.01 eV in PBEsol. Its other charges were started only there, and on another site its levels may differ.", "VASP then ran DD-RSH-CAM on five of the defect's structures and on the perfect cell, with the atoms held. Those are the states that were stable in r²SCAN or might become so, and the hybrid hasn't tested any other charge. The valence-band top is the perfect cell's highest level, moved by r²SCAN's step from its k-point to the true top, and the gap of 9.1 eV is DD-RSH-CAM's by our DFT code. DD-RSH-CAM's share of exact exchange falls from 100% at short range to 37% at long range, which is the inverse of the crystal's electronic permittivity, and is half way between at 0.3 Å. Where a band edge is made of d levels whose shell isn't full, DD-RSH-CAM's gap can be far too wide: by 1 to 3 eV in the monoxides from MnO to NiO (Liu et al., 2020, J. Phys.: Condens. Matter 32, 015502). In our tests it is 0.7 eV too wide in TiO₂, whose shell is empty, and in LiCoO₂, whose cobalt has no moment, it is 6.5 eV where HSE06 gives 4.2.", "As the Fermi level rises through the gap, the defect's charge goes from +2 to 0, then −1, then −2. (+2/0) lies 4.89 eV above the valence-band top and 4.24 eV below the conduction-band bottom. It takes more than one electron at once (negative U), and there the charge +1 lies 0.17 eV higher. (0/−1) lies 8.73 eV above the valence-band top and 0.40 eV below the conduction-band bottom. (−1/−2) lies 8.93 eV above the valence-band top and 0.19 eV below the conduction-band bottom.", "Counting from the valence-band top, the study from r²SCAN's energies, in HSE06's gap of 6.7 eV, has (+2/0) at 3.06 eV; (0/−1) at 6.54 eV. That puts (+2/0) 3.62 eV and (0/−1) 0.13 eV below HSE06's conduction-band bottom.", "At a charge of +2, one Si atom nearby moves 1.2 Å away from the site, and then has 4 O at 1.59 to 1.72 Å. At a charge of 0, its 2 nearest Si (at first 1.65 Å away) move about 0.25 Å inwards. At a charge of −1, with one unpaired electron and 51% of the atoms' spin on two K and two Zr, its 2 nearest Si (at first 1.65 Å away) move by 0.2 to 0.4 Å inwards. At a charge of −2, its 2 nearest Si (at first 1.65 Å away) move by up to 0.1 Å outwards and 0.4 Å inwards.", "At a charge of 0, DD-RSH-CAM leaves a force of 1.0 eV/Å, net of any in the perfect cell, on an atom, so that state might gain up to some tenths of an eV by relaxing.", "That near the conduction-band bottom, and at so high a charge, (−1/−2) may not lie in the gap at all, given the error of the correction for the cell's size.", "The charge −1 is stable by only 0.10 eV, which is within this method's error, so it may not be stable at all. In the study in r²SCAN, the last electron at a charge of −1 and −2 is bound hardly more deeply, if at all, than one that traps itself in the perfect crystal, which gains 0.80 eV with its self-interaction avoided. So it may belong or pass to the host, and those charges may not be stable."]}, "run_times": {"this_property": ["Our DFT code, r²SCAN DFPT permittivity and Born charges with their ground state (30 atoms, 48 k-points, further k-points of its own for the field's response): 18 s on 16 vCPUs (AMD EPYC).", "Our DFT code, RPA@r²SCAN dielectric matrix at one q-point with its ground state (30 atoms, 4 k-points, 1,775 empty bands, 150 eV screening cutoff): 75 s on 16 vCPUs (Intel Xeon).", "Our DFT code, DD-RSH-CAM single point (30 atoms, 18 k-points): 1.8 min on 16 vCPUs (Intel Xeon).", "Our DFT code, DD-RSH-CAM's screened stand-in single point with band energies (30 atoms, 18 k-points, bands at 1 k-point): 1.7 min on 16 vCPUs (Intel Xeon).", "Our DFT code, r²SCAN single point (30 atoms, 48 k-points): 14 s on 4 vCPUs (Intel Xeon 6975P-C).", "Our DFT code, HSE06 single point with band energies (30 atoms, 18 k-points, bands at 1 k-point): 97 s on 16 vCPUs (Intel Xeon).", "Our DFT code, r²SCAN single point with band energies (30 atoms, 75 k-points, bands at 4 k-points): 9 s on 16 vCPUs (Intel Xeon).", "Our DFT code, r²SCAN DFPT Γ-point phonons, permittivity and Born charges with their ground state (30 atoms, 48 k-points, further k-points of its own for the field's response): 2.6 min on 16 vCPUs (Intel Xeon).", "pydefect, finite-size charge corrections, 19 runs: 2 to 3 s each on 4 vCPUs (AMD EPYC), summing to 49 s.", "Its runs, timed or not, include those on the perfect crystal, and the semilocal search for the defect's structures."]}}